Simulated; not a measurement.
{"formula": "KTl2InF6", "space_group": "I4/m", "property": "orbital make-up of the electronic states", "method": {"name": "r²SCAN, with Löwdin's projections of the states", "program": "our DFT code", "known_error": "In our tests on 61 crystals, our DFT code and VASP agreed within 0.05 eV on a centre and 1 point on a share nine times in ten, but another choice of orbitals often changes a share by 10 to 60% of itself, and typically moves a centre by 0.1 eV, or by 0.3 for an early metal's d and 0.7 for a metal's p."}, "notes": ["Our DFT code projects the states on free atoms' orbitals, made orthogonal by Löwdin's method, and our own script averages over energy, so counts and shares are approximate.", "A shell's centre is the mean energy of the middle 80% of its filled states, over all its element's atoms, and its marks are the means around their 10% and 90% points. Its count includes its share of the bonds, so a formally empty shell has one too.", "What a shell has below the lowest energy that is counted, as in the 2s bands of N, O and F, is left out, so its count can be short.", "Energies are from the valence-band top, and states are counted down to −12 eV, or −17 for K 3p, Tl 6s and In 5s. A shell may have gaps between its marks, so its centre is a mean and needn't be a level. Weight in a distant band can pull a mark far out, and the centre too.", "The shares of the highest filled and the lowest empty state are means over any states that are degenerate with them. Those within 0.3 eV can differ, since a flatter band nearby can outweigh that state.", "The rest of the states lies in shells that aren't named, such as most elements' outer s, or in no orbital, as between the atoms. Most metals' empty p shells aren't projected on, so their neighbours' counts and shares take in part of that weight.", "These states are calculated without spin–orbit coupling, which would split In 5p and Tl 6p.", "The remaining notes are on the crystal's structure and ground state.", "Without spin–orbit coupling, the gap in r²SCAN of a halide of Tl or Pb is typically about 10% too narrow.", "With spin–orbit coupling a gap in r²SCAN is usually too narrow, so it needn't be nearer the real one than the gap without."], "values": {"filled_shells": {"K 3p": {"electrons_per_atom": 6.0, "centre_eV": -10.12, "lower_mark_eV": -10.2, "upper_mark_eV": -10.1}, "Tl 6s": {"electrons_per_atom": 1.8, "centre_eV": -1.93, "lower_mark_eV": -3.8, "upper_mark_eV": -0.2}, "Tl 6p": {"electrons_per_atom": 0.4, "centre_eV": -2.33, "lower_mark_eV": -4.2, "upper_mark_eV": -1.6}, "In 5s": {"electrons_per_atom": 0.4, "centre_eV": -4.6, "lower_mark_eV": -4.7, "upper_mark_eV": -4.5}, "In 5p": {"electrons_per_atom": 0.6, "centre_eV": -3.23, "lower_mark_eV": -3.8, "upper_mark_eV": -2.7}, "F 2p": {"electrons_per_atom": 5.7, "centre_eV": -2.08, "lower_mark_eV": -3.6, "upper_mark_eV": -1.2}}, "shares_within_0.3_eV_of_the_valence_band_top_percent": {"F 2p": 50, "Tl 6s": 48, "the rest": 1}, "shares_within_0.3_eV_of_the_conduction_band_bottom_percent": {"Tl 6p": 77, "F 2p": 7, "In 5s": 4, "the rest": 11}, "shares_of_the_highest_filled_state_percent": {"Tl 6s": 52, "F 2p": 48, "the rest": 1}, "shares_of_the_lowest_empty_state_percent": {"Tl 6p": 77, "F 2p": 7, "In 5s": 4, "the rest": 13}}, "structure": {"cell": {"a": 6.312, "c": 9.26}, "sites": [["K", "2a", 0, 0, 0], ["Tl", "4d", 0, 0.5, 0.25], ["In", "2b", 0, 0, 0.5], ["F", "4e", 0, 0, 0.2751], ["F", "8h", 0.2059, 0.3508, 0]], "relaxed_in": "r²SCAN", "starting_structure": "a calculated one, made by putting other elements into a structure from the Materials Project or the Crystallography Open Database and relaxing it with the learned potential PET-OMat"}, "ground_state": {"method": "r²SCAN", "program": "our DFT code", "energy_above_hull_meV_per_atom": 0, "magnetic_order": "none"}, "notes_on_the_results": {"notes": ["The highest energy at which K 3p holds most of the states is −10.06 eV, and the next band begins 1.25 eV above that."]}, "run_times": {"this_property": ["Our DFT code, r²SCAN single point with density of states (10 atoms, 6×6×6 k-mesh, 12×12×12 k-mesh for the density of states): 9 s on 16 vCPUs (AMD EPYC)."]}}